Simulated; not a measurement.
{"title": "The resistivity that dilute O adds to PdAl", "method": "Plane-wave PAW DFT in our DFT code, at 570 eV with a Fermi–Dirac smearing of 0.1 eV. In a small cell of 64 sites, r²SCAN relaxed each defect from one or more shaken starts with no symmetry, and the lowest end was searched for lower electronic and magnetic states in each functional but LAK, which is run without spin, and only where r²SCAN finds no moment. A moment that gains under 0.01 eV is dropped. That form, and up to two within 0.2 eV of it, were then relaxed with their symmetry held in a large cell of 216 sites at the crystal's own lattice, which chose between them. The resistivity is that of a lone defect in the infinite metal, to all orders in the large cell's self-consistent potential (on 3×3×3 k-points), and is averaged over its equivalent sites and orientations. One at.% is one defect for each 100 of the crystal's atoms. At the Al site, a separate search in that small cell began with the guest in holes beside the empty site, or in the place of an unlike neighbour that had moved onto it. A few of its lowest new ends were further starts, and were ranked in the large cell too. One is taken if it's lower by about 0.02 eV or more. At the Al site, a lower form of another sort, with the guest well off that site or a host atom off its own, is given separately, as a pair. Its gain is from the final runs, while the energies of the next lowest ends are the relaxations', so the two can differ. PBEsol, RPBE and LAK take the same structure, scaled to their own volume of the crystal. It's the cold, dilute limit, with no phonons, clusters or Kondo effect, and with no spin–orbit coupling unless that is named.", "our tests": "In our r²SCAN tests on about ten symmetric defects in six good metals, a denser mesh or a smearing of 0.04 eV changed the resistivity by at most 2%, and a cell of half the size by at most 4% (or 5% for one very weak scatterer). On 28 impurities' places, about twice as many fresh starts of the same kinds found nothing lower by more than about 0.01 eV, but other kinds of start often did. The functionals' spread is no bound on the error. Every guest between the sites also had a separate search, which began with it in a host atom's place. That found a lower form for about one in twelve, all in compounds, and their records give that form or tell of it. About half of all the guests between the sites also had a wider search in VASP, which led to a form lower than ours for about 4% of them, so some of the rest probably have one too. Where H, B, C, N, O, F, P, S, Cl or Ar stands for a host atom, it was also searched from farther off that site. That found a lower form or pair at about one site in five, as their records say. Other guests had that search only in a few roomy hosts. About 600 of the searched sites also had a wider search in VASP, which led to a still lower form or pair at about 4% of them, so some of the rest probably have one too.", "lab check": "This method passed its lab check on elemental metals. The main method differed from the measured residual resistivities of 67 solutes and vacancies, in 12 elemental metals, by 30% on average, where our limit for passing is 35%. The 6 vacancies were off by a factor of 1.6 on average (5 too high), and the 12 solutes in cobalt by a factor of 1.6 on average (11 too low). The worst was a magnetic solute, too low by a factor of 4.9 in r²SCAN, but within a quarter in three other functionals. The main method differed from 6 less certain values, among them Ru's only two, by a factor of 2.3 on average. We found no measurement for Rh, Ir or a compound.", "host": {"formula": "PdAl", "structure": "B20", "space group": "P2_13 (198)", "a, b and c in r²SCAN, Å": [4.866, 4.866, 4.866]}, "defects": [{"defect": "O between the sites", "the added resistivity in the dilute limit, in µΩ·cm per at.%, as a mean over directions": {"r²SCAN": 48.0, "PBEsol": 48.9, "RPBE": 43.6, "LAK": 44.8}, "the methods' range, as % of their mean": 11, "that resistivity from the small cell, in r²SCAN": {"relaxed": 46.2}, "the relaxed defect, in r²SCAN": {"nearest atoms' distances from it, Å (and those of their sites in the perfect crystal)": ["3 Al at 1.83 (1.74)", "1 Pd at 2.20 (1.89)"], "largest move of a host atom, Å": 0.31, "swelling of the crystal at a fixed number of sites, Å³, from the stress": 11.2, "Bader charge, e": -1.7, "host atoms' median Bader charges, e": {"Al": 1.9, "Pd": -1.9}}, "search": {"starts": 7, "of which ended in this form": 7}}, {"defect": "O bound to a vacancy on the Al site", "the added resistivity in the dilute limit, in µΩ·cm per at.%, as a mean over directions": {"r²SCAN": 67.3, "PBEsol": 71.3, "RPBE": 62.6, "LAK": 61.7}, "the methods' range, as % of their mean": 15, "that resistivity from the small cell, in r²SCAN": {"relaxed": 67.0, "with the host's atoms left on their sites": 65.4}, "the relaxed defect, in r²SCAN": {"nearest atoms' distances from it, Å (and those of their sites in the perfect crystal)": ["1 Al at 1.82 (1.81)", "1 Al at 1.84 (1.91)"], "largest move of a host atom, Å": 0.17, "distance from the site's middle, Å": 1.52, "swelling of the crystal at a fixed number of sites, Å³, from the stress": 1.9, "Bader charge, e": -1.48, "host atoms' median Bader charges, e": {"Al": 1.9, "Pd": -1.9}}, "search": {"starts": 7, "of which ended in this form": 7}, "doubts": ["Some of these results are doubtful; see the notes after them."], "notes_on_the_results": {"doubts": ["In r²SCAN it's only metastable, since the same atoms are 0.42 eV lower as a pair: O at a vacancy of Pd, near Pd on the Al site."]}}, {"defect": "O bound to a vacancy on the Pd site", "the added resistivity in the dilute limit, in µΩ·cm per at.%, as a mean over directions": {"r²SCAN": 55.3, "PBEsol": 58.9, "RPBE": 50.1, "LAK": 49.4}, "the methods' range, as % of their mean": 18, "that resistivity from the small cell, in r²SCAN": {"relaxed": 55.9, "with the host's atoms left on their sites": 57.8}, "the relaxed defect, in r²SCAN": {"nearest atoms' distances from it, Å (and those of their sites in the perfect crystal)": ["3 Al at 1.84 (1.89)"], "largest move of a host atom, Å": 0.13, "distance from the site's middle, Å": 1.26, "swelling of the crystal at a fixed number of sites, Å³, from the stress": 0.4, "Bader charge, e": -1.76, "host atoms' median Bader charges, e": {"Al": 1.9, "Pd": -1.9}}, "search": {"starts": 7, "of which ended in this form": 2, "next lowest ends, in r²SCAN": [{"eV higher, in the small cell": 0.5, "nearest atoms": {"Al": 3}, "shortest distance, Å": 1.81}, {"eV higher, in the small cell": 0.74, "nearest atoms": {"Al": 4}, "shortest distance, Å": 1.9}, {"eV higher, in the small cell": 0.84, "nearest atoms": {"Al": 3, "Pd": 1}, "shortest distance, Å": 1.81}]}}], "lower pairs": [{"defect": "O at a vacancy of Pd, near Pd on the Al site", "the added resistivity in the dilute limit, in µΩ·cm per at.%, as a mean over directions": {"r²SCAN": 69.7, "PBEsol": 72.9, "RPBE": 65.0, "LAK": 65.1}, "the methods' range, as % of their mean": 12, "its energy less that of O bound to a vacancy on the Al site, which has the same atoms, eV": {"r²SCAN": -0.42, "PBEsol": -0.5, "RPBE": -0.39}, "that resistivity from the small cell, in r²SCAN": {"relaxed": 66.8}, "the relaxed defect, in r²SCAN": {"nearest atoms' distances from it, Å (and those of their sites in the perfect crystal)": ["3 Al at 1.84 (1.89)"], "largest move of a host atom, Å": 2.29, "distance from the site's middle, Å": 3.81, "its distance from the nearest site, which is Pd's, Å": 1.26, "host atoms that moved over 1 Å": ["Pd by 2.29 Å, to 0.26 Å from the nearest site, which is Al's"], "swelling of the crystal at a fixed number of sites, Å³, from the stress": 2.0, "Bader charge, e": -1.76, "host atoms' median Bader charges, e": {"Al": 1.9, "Pd": -1.89}}, "search": {"starts": 9, "of which ended in this form": 1, "next lowest ends, in r²SCAN": [{"eV higher, in the large cell": 0.0, "nearest atoms": {"Al": 3}, "shortest distance, Å": 1.83}, {"eV higher, in the large cell": 0.45, "nearest atoms": {"Al": 2}, "shortest distance, Å": 1.82}]}, "doubts": ["Some of these results are doubtful; see the notes after them."], "notes_on_the_results": {"doubts": ["Another form lies within 0.04 eV, and may be the real one."]}}], "where it sits": {"about": "Each place's energy over the lowest one's, in eV, with any host atom that it replaces returned to the crystal. Vibrations are left out, and this doesn't say how much dissolves. Those of the lower pairs that have a displaced host atom are left out of all this, and can be the lowest near a bound. The energies depend on the host's chemical potentials, and are given at the two outer bounds, where one of its own point defects costs nothing. A compound that forms a second phase first can stop an eV or more short of either. A functional is left out if those defects lack it, or if in it they would form by themselves. A place that is lowest at both bounds is lowest at any composition, and otherwise these don't settle it.", "at the bound that is rich in Pd": {"between the sites": {"r²SCAN": 0.0, "PBEsol": 0.0, "RPBE": 0.0}, "bound to a vacancy on the Al site": {"r²SCAN": 0.59, "PBEsol": 0.7, "RPBE": 0.52}, "bound to a vacancy on the Pd site": {"r²SCAN": 0.68, "PBEsol": 0.7, "RPBE": 0.58}}, "at the bound that is rich in Al": {"between the sites": {"r²SCAN": 0.91, "PBEsol": 0.9, "RPBE": 0.87}, "bound to a vacancy on the Al site": {"r²SCAN": 3.08, "PBEsol": 3.19, "RPBE": 2.84}, "bound to a vacancy on the Pd site": {"r²SCAN": 0.0, "PBEsol": 0.0, "RPBE": 0.0}}, "halfway between those": {"between the sites": {"r²SCAN": 0.11, "PBEsol": 0.1, "RPBE": 0.14}, "bound to a vacancy on the Al site": {"r²SCAN": 1.5, "PBEsol": 1.59, "RPBE": 1.39}, "bound to a vacancy on the Pd site": {"r²SCAN": 0.0, "PBEsol": 0.0, "RPBE": 0.0}}}, "series": ["The resistivity of O between the sites in conductors for wiring", "The resistivity of foreign atoms between the sites of PdAl", "The resistivity of O in place of an atom in conductors for wiring", "The resistivity of foreign atoms on the Al site of PdAl", "The resistivity of foreign atoms on the Pd site of PdAl", "The resistivity of O paired with a vacancy or a displaced atom in conductors for wiring"], "structures, in r²SCAN": {"crystal": {"primitive vectors, Å": [[4.8657, 0.0, 0.0], [0.0, 4.8657, 0.0], [0.0, 0.0, 4.8657]], "atoms, Å": ["Al 4.1094 4.1094 4.1094", "Al 3.1892 0.7563 1.6765", "Al 1.6765 3.1892 0.7563", "Al 0.7563 1.6765 3.1892", "Pd 0.7193 0.7193 0.7193", "Pd 1.7136 4.1464 3.1522", "Pd 3.1522 1.7136 4.1464", "Pd 4.1464 3.1522 1.7136"], "supercell, in primitive vectors": [[3, 0, 0], [0, 3, 0], [0, 0, 3]]}, "O between the sites": {"place in the crystal, Å": [-0.623, 0.623, 3.056], "nearest atoms, from there": ["O 0 0 0", "Al 1.485 1.061 0.081", "Al -1.061 0.081 -1.485", "Al -0.081 -1.485 1.061", "Pd -1.267 1.267 1.267", "Pd 1.404 0.109 -2.446", "Pd 2.446 -1.404 0.109", "Pd -0.109 -2.446 -1.404", "Pd 1.39 0.098 2.6", "Pd -0.098 2.6 -1.39", "Pd -2.6 -1.39 0.098", "Al -0.147 3.517 1.053", "Al -3.517 1.053 0.147", "Al -1.053 0.147 3.517", "Al 2.308 -2.308 -2.308", "Al 3.828 0.123 -1.399", "Al 1.399 -3.828 0.123", "Al -0.123 -1.399 -3.828", "Pd 3.788 1.076 1.1", "Pd -1.076 1.1 -3.788", "Pd -1.1 -3.788 1.076", "Al 2.308 2.572 -2.315", "Al 2.315 -2.308 2.572", "Al -2.572 -2.315 -2.308", "Pd 2.313 3.512 0.092", "Pd -3.512 0.092 -2.313", "Pd -0.092 -2.313 3.512"]}, "O bound to a vacancy on the Al site": {"place in the crystal, Å": [4.109, 4.109, 4.109], "nearest atoms, from there": ["O 1.065 -1.067 0.187", "Pd -2.408 0.031 -0.93", "Pd 1.475 1.521 1.491", "Pd -1.001 -2.407 0.04", "Pd 0.019 -0.918 -2.454", "Pd -0.934 2.472 0.053", "Pd -0.003 -0.943 2.551", "Pd 2.576 0.145 -1.04", "Al 2.376 -0.929 1.475", "Al -0.911 1.502 -2.396", "Al -0.92 1.513 2.413", "Al -2.433 -0.897 1.508", "Al 1.502 2.441 -0.906", "Al 1.534 -2.434 -0.914", "Pd -3.389 1.484 1.477", "Pd 1.467 1.497 -3.4", "Pd 1.505 -3.499 1.527", "Al -3.33 2.428 -0.918", "Al -2.436 -0.911 -3.331", "Al -0.921 -3.333 -2.434", "Al -3.354 -2.426 -0.921", "Al 2.438 -0.902 -3.364", "Al -0.92 -3.365 2.444", "Pd 0.034 3.914 -2.396", "Pd 2.454 0.023 3.878", "Pd -2.408 0.045 3.916"]}, "O bound to a vacancy on the Pd site": {"place in the crystal, Å": [0.719, 0.719, 0.719], "nearest atoms, from there": ["O 0.729 0.729 0.729", "Al -1.403 -1.403 -1.403", "Al 0.025 0.9 -2.406", "Al 0.9 -2.406 0.025", "Al -2.406 0.025 0.9", "Al 2.432 0.077 0.965", "Al 0.965 2.432 0.077", "Al 0.077 0.965 2.432", "Pd 0.989 -1.441 -2.419", "Pd -2.419 0.989 -1.441", "Pd -1.441 -2.419 0.989", "Pd 2.508 1.006 -1.537", "Pd 1.006 -1.537 2.508", "Pd -1.537 2.508 1.006", "Al 3.364 -1.464 -1.479", "Al -1.479 3.364 -1.464", "Al -1.464 -1.479 3.364", "Pd 0.984 3.361 -2.397", "Pd 3.361 -2.397 0.984", "Pd -2.397 0.984 3.361", "Pd 0.992 3.451 2.456", "Pd 2.456 0.992 3.451", "Pd 3.451 2.456 0.992", "Al 0.03 -3.912 -2.392", "Al -2.392 0.03 -3.912", "Al -3.912 -2.392 0.03"]}, "O at a vacancy of Pd, near Pd on the Al site": {"place of the site that lost its atom, Å": [4.109, 4.109, 4.109], "nearest atoms, from there": ["Pd 0.151 0.151 0.151", "Pd -2.45 0.032 -0.955", "Pd -0.955 -2.45 0.032", "Pd 0.032 -0.955 -2.45", "Pd 0.025 -1.021 2.585", "Pd -1.021 2.585 0.025", "Pd 2.585 0.025 -1.021", "Al -0.876 1.453 2.279", "Al 2.279 -0.876 1.453", "Al 1.453 2.279 -0.876", "Al -2.375 -0.901 1.47", "Al -0.901 1.47 -2.375", "Al 1.47 -2.375 -0.901", "O 2.2 2.2 2.2", "Pd -3.4 1.482 1.461", "Pd 1.461 -3.4 1.482", "Pd 1.482 1.461 -3.4", "Al -0.92 -3.351 -2.436", "Al -2.436 -0.92 -3.351", "Al -3.351 -2.436 -0.92", "Al -0.941 -3.375 2.436", "Al -3.375 2.436 -0.941", "Al 2.436 -0.941 -3.375", "Pd -2.397 0.042 3.886", "Pd 0.042 3.886 -2.397", "Pd 3.886 -2.397 0.042", "Pd -0.057 3.996 2.485", "Pd 2.485 -0.057 3.996", "Pd 3.996 2.485 -0.057", "Al 3.912 1.559 2.45", "Al 2.45 3.912 1.559", "Al 1.559 2.45 3.912", "Pd 2.47 4.928 3.936", "Pd 3.936 2.47 4.928", "Pd 4.928 3.936 2.47"]}}, "run_times": ["r²SCAN relaxation of the perfect crystal in our DFT code (8 atoms): 21 s on 8 vCPUs (Intel Xeon).", "r²SCAN relaxations from several starts, without symmetry, in our DFT code, 5 runs (64 to 65 atoms): 268 to 1,503 s each on 16 vCPUs (AMD EPYC, Intel Xeon 6975P-C).", "r²SCAN search for lower electronic states in our DFT code, 4 runs (64 to 65 atoms): 280 to 623 s each on 16 vCPUs (AMD EPYC, Intel Xeon).", "PBEsol stresses of the perfect crystal, for its volume, in our DFT code (8 atoms): 52 s on 8 vCPUs (Intel Xeon).", "PBEsol search for lower electronic states in our DFT code, 4 runs (64 to 65 atoms): 154 to 398 s each on 16 vCPUs (AMD EPYC, Intel Xeon).", "RPBE stresses of the perfect crystal, for its volume, in our DFT code (8 atoms): 52 s on 8 vCPUs (Intel Xeon).", "RPBE search for lower electronic states in our DFT code, 4 runs (64 to 65 atoms): 110 to 907 s each on 16 vCPUs (AMD EPYC, Intel Xeon).", "r²SCAN relaxation in our DFT code, 3 runs (216 to 217 atoms): 397 to 833 s each on 16 vCPUs (Intel Xeon).", "r²SCAN residual resistivity in our DFT code, 10 runs (64 to 217 atoms): 74 to 1,745 s each on 16 vCPUs (AMD EPYC, AMD EPYC 9R45, Intel Xeon, Intel Xeon 6975P-C).", "PBEsol residual resistivity in our DFT code, 3 runs (216 to 217 atoms): 449 to 881 s each on 16 vCPUs (Intel Xeon).", "RPBE residual resistivity in our DFT code, 3 runs (216 to 217 atoms): 294 to 761 s each on 16 vCPUs (AMD EPYC, AMD EPYC 9755, Intel Xeon 6975P-C).", "LAK stresses of the perfect crystal, for its volume, in our DFT code (8 atoms): 51 s on 8 vCPUs (AMD EPYC).", "LAK residual resistivity in our DFT code, 3 runs (216 to 217 atoms): 337 to 1,042 s each on 16 vCPUs (AMD EPYC, AMD EPYC 9755, Intel Xeon Platinum 8488C).", "r²SCAN single point on the perfect supercell in our DFT code, 2 runs (64 to 216 atoms): 18 to 68 s each on 16 vCPUs (AMD EPYC).", "PBEsol single point on the perfect supercell in our DFT code (216 atoms): 41 s on 16 vCPUs (AMD EPYC).", "RPBE single point on the perfect supercell in our DFT code (216 atoms): 61 s on 16 vCPUs (AMD EPYC).", "r²SCAN stresses of the perfect crystal, for its volume, in our DFT code (8 atoms): 43 s on 8 vCPUs (AMD EPYC).", "r²SCAN relaxation in our DFT code, in which at least one calculation stopped for want of memory, 2 runs: 280 to 2,406 s each on 16 vCPUs (AMD EPYC, Intel Xeon).", "r²SCAN relaxation in our DFT code, 2 runs (216 atoms): 38 to 39 s each on one H100.", "PBEsol residual resistivity in our DFT code, in which at least one calculation stopped for want of memory: 817 s on 16 vCPUs (Intel Xeon).", "PBEsol residual resistivity in our DFT code (216 atoms): 29 s on one H100.", "RPBE residual resistivity in our DFT code, in which at least one calculation stopped for want of memory: 1,046 s on 16 vCPUs (Intel Xeon).", "RPBE residual resistivity in our DFT code (216 atoms): 30 s on one H100.", "LAK residual resistivity in our DFT code, in which at least one calculation stopped for want of memory: 333 s on 16 vCPUs (AMD EPYC).", "LAK residual resistivity in our DFT code (216 atoms): 36 s on one H100."]}